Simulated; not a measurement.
{"formula": "C20H34N4O18U2", "space_group": "P-1", "property": "Bader charges", "method": {"name": "r²SCAN+rVV10, with Bader's analysis of the density", "program": "our DFT code", "known_error": "In our tests on over 100 crystals, our DFT code's and VASP's mean charges of an element differed by 0.01 e in the median, and by about 0.3 e at most, in perchlorates, where our DFT code's match a calculation with all the electrons."}, "notes": ["Sites are numbered by element in the order of the structure's list, and are given only where an element's atoms differ by 0.05 e or more.", "A Bader charge is not an oxidation state: in a salt it's usually smaller, and in an alloy it also counts how the atoms share the space.", "Our own script averages the atoms' charges, and gives any maximum of the density on a bond between two like atoms of a non-metal or metalloid to those atoms.", "The values leave out spin–orbit coupling.", "The remaining notes are on the crystal's structure and ground state.", "The gap in r²SCAN+rVV10 is typically 20 to 30% too narrow, by our tests.", "With spin–orbit coupling a gap in r²SCAN+rVV10 is usually too narrow, so it needn't be nearer the real one than the gap without."], "caution": "The crystal's structure or ground state is in some doubt; see the notes after the results.", "structure": {"cell": {"a": 8.542, "b": 8.451, "c": 10.515, "alpha": 72.65, "beta": 77.18, "gamma": 81.11}, "sites": [["N", "2i", 0.071, 0.1543, 0.1467], ["N", "2i", 0.2129, 0.0063, 0.7588], ["H", "2i", 0.0245, 0.1177, 0.3583], ["H", "2i", 0.0536, 0.2404, 0.8801], ["H", "2i", 0.0757, 0.6244, 0.8264], ["H", "2i", 0.0697, 0.6405, 0.5015], ["H", "2i", 0.1015, 0.0642, 0.7388], ["H", "2i", 0.1059, 0.7017, 0.9569], ["H", "2i", 0.1508, 0.9408, 0.972], ["H", "2i", 0.1961, 0.3599, 0.0224], ["H", "2i", 0.2009, 0.2111, 0.2768], ["H", "2i", 0.2137, 0.8387, 0.6504], ["H", "2i", 0.2527, 0.2893, 0.8164], ["H", "2i", 0.2308, 0.7117, 0.4921], ["H", "2i", 0.3122, 0.1658, 0.0552], ["H", "2i", 0.3354, 0.7679, 0.7746], ["H", "2i", 0.3522, -0.0143, 0.905], ["H", "2i", 0.4037, 0.165, 0.6789], ["H", "2i", 0.4146, 0.0062, 0.5994], ["U", "2i", 0.3164, 0.5627, 0.2821], ["C", "2i", 0.0809, 0.7396, 0.8539], ["C", "2i", 0.1267, 0.1175, 0.2747], ["C", "2i", 0.1774, 0.2042, 0.8977], ["C", "2i", 0.1952, 0.2263, 0.0321], ["C", "2i", 0.2186, 0.9476, 0.3166], ["C", "2i", 0.2182, 0.8294, 0.755], ["C", "2i", 0.2274, 0.0257, 0.8926], ["C", "2i", 0.2452, 0.2185, 0.5378], ["C", "2i", 0.3326, 0.0962, 0.6435], ["C", "2i", 0.4871, 0.5932, 0.9656], ["O", "2i", 0.0957, 0.2322, 0.5608], ["O", "2i", 0.1293, 0.5285, 0.2513], ["O", "2i", 0.1856, 0.6063, 0.5004], ["O", "2i", 0.2352, 0.8494, 0.2417], ["O", "2i", 0.2678, 0.911, 0.4261], ["O", "2i", 0.3383, 0.2988, 0.435], ["O", "2i", 0.408, 0.6823, 0.0385], ["O", "2i", 0.453, 0.3596, 0.1579], ["O", "2i", 0.4948, 0.4016, 0.6915]], "relaxed_in": "r²SCAN+rVV10", "starting_structure": "a measured one from the Crystallography Open Database"}, "values": {"mean_charges_e": {"N": -1.08, "H": 0.15, "U": 3.1, "C": 0.7, "O": -1.18}, "charges_of_unlike_sites_e": {"H1": 0.06, "H2": 0.03, "H3": 0.04, "H4": 0.64, "H5": 0.48, "H6": 0.03, "H7": 0.07, "H8": 0.0, "H9": 0.08, "H10": 0.08, "H11": 0.05, "H12": 0.63, "H13": 0.03, "H14": 0.11, "H15": 0.06, "H16": 0.13, "H17": 0.11, "C1": 0.35, "C2": 0.33, "C3": 0.0, "C4": 0.37, "C5": 1.71, "C6": 0.24, "C7": 0.28, "C8": 1.79, "C9": 0.24, "C10": 1.74, "O1": -1.27, "O2": -0.93, "O3": -1.23, "O4": -1.25, "O5": -1.27, "O6": -1.26, "O7": -1.24, "O8": -1.24, "O9": -0.92}, "mean_basin_volumes_Å3": {"N": 9.2, "H": 5.3, "U": 14.6, "C": 6.8, "O": 17.0}}, "ground_state": {"method": "r²SCAN+rVV10", "program": "our DFT code", "energy_above_hull_meV_per_atom": 159, "magnetic_order": "none"}, "notes_on_the_results": {"notes": ["The basins leave out 2% of the cell, where the density is under 0.001 electrons per bohr³.", "The remaining notes are on the crystal's structure and ground state.", "The ground state's band edges weren't searched for again with spin–orbit coupling, so its gap with that may be too wide."]}, "run_times": {"this_property": ["Our DFT code, r²SCAN+rVV10 single point with Bader charges (78 atoms, 60 k-points): 71 s on 16 vCPUs (AMD EPYC)."]}}